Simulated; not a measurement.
{"formula": "BaAg2SbAs", "space_group": "P4/nmm", "property": "plasma frequency and Fermi velocity", "method": {"name": "r²SCAN+rVV10", "program": "The DFT code and BoltzTraP2 26.3.1", "known_error": "In our tests on 28 metals, its plasma frequencies missed the measured ones by 13% in the median and were mostly too high, most of all in the magnets Fe and FeSn, at 1.7 and 2.6 times the measured."}, "notes": ["BoltzTraP2 interpolated the bands from 544 irreducible k-points. The sums over the Fermi surface are at 300 K, without spin–orbit coupling. The plasma frequency is Drude's, unscreened. All electrons are taken to have one mean free path λ, which isn't calculated. Correlations that make electrons heavier are left out."], "structure": {"origin_choice": 2, "cell": {"a": 4.767, "c": 10.98}, "sites": [["Ba", "2c", 0.25, 0.25, 0.264], ["Ag", "2a", 0.75, 0.25, 0], ["Ag", "2c", 0.25, 0.25, 0.609], ["Sb", "2c", 0.25, 0.25, 0.8609], ["As", "2b", 0.75, 0.25, 0.5]], "relaxed_in": "r²SCAN+rVV10", "starting_structure": "a calculated one from the Open Quantum Materials Database"}, "values": {"plasma_frequency_eV": 4.11, "rms_fermi_velocity_1e5_m_per_s": 6.29, "resistivity_times_mean_free_path_1e-16_ohm_m2": 20.3, "lowest_plasma_frequency_eV": 2.14, "highest_plasma_frequency_eV": 4.79, "resistivity_times_mean_free_path_along_best_axis_1e-16_ohm_m2": 15.1, "resistivity_times_mean_free_path_along_worst_axis_1e-16_ohm_m2": 67.0}, "ground_state": {"method": "r²SCAN+rVV10", "program": "dft", "energy_above_hull_meV_per_atom": 21, "magnetic_order": "none"}, "notes_on_the_results": {"notes": ["The plasma frequency is 4.79 eV in the ab plane and 2.14 along c, with a root mean square of 4.11. On their own k-mesh, these sums have 0.41 states per eV and atom at the Fermi level.", "The resistivity times λ is 15.1 × 10⁻¹⁶ Ω m² in the ab plane and 67.0 along c, with a harmonic mean of 20.3."]}, "run_times": {"this_property": ["r²SCAN+rVV10 single point with band energies, 7 runs (10 atoms, 192 k-points): from 10 s (bands at 40 k-points) to 27 s (bands at 320 k-points) on 16 vCPUs (AMD EPYC), summing to 2.3 min.", "BoltzTraP2, band interpolation and Boltzmann transport, 4 runs (10 atoms, 6 bands): from 6 s (92 irreducible k-points) to 8 s (544 irreducible k-points) on 4 vCPUs (AMD EPYC), summing to 29 s.", "Together these used 38 vCPU-minutes."]}}